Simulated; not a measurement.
{"material": "amorphous Ga₀.₈Sc₀.₂O₁.₀₉N₀.₂₇ on GaN", "family": "amorphous insulators on GaN and silicon carbide", "design": {"channel": "GaN", "host": "Ga", "guest": "Sc", "share": 0.2, "nitrogen": 0.2}, "what": "one periodic stack of amorphous Ga₀.₈Sc₀.₂O₁.₀₉N₀.₂₇ and GaN(0001), with two interfaces", "formula": "Ga164Sc11H18N137O66", "method": "Quenched from the melt with the learned potential PET-MAD, and partly relaxed in r²SCAN with the channel's inner planes held. The barriers use this stack's line-up, HSE06 edges for the channel, and dielectric-dependent PBE0 edges for the vibrating glass. The channel is two mirrored halves, whose backs are capped with hydrogen and face each other across a gap.", "check_against_measurements": {"summary": "Barriers for holes were compared with 18 photoemission values from three groups, mostly of simple oxides on GaN. A change of insulator within one group's values was 0.63 eV off, against 1.03 eV for predicting no change, but among the metal oxides alone it was hardly better than predicting no change. Barriers for electrons failed the same check (1.6 eV off, no better than no change), and oxynitrides, the interface's own dipole and the other properties are unchecked.", "properties": {"barrier for holes": {"bar": "missed, with an error in a change of 0.63 eV, where 0.5 was allowed and predicting no change gives 1.03", "least_change_taken_as_resolved": "0.65 eV"}}, "failed": {"barrier for electrons": "an error in a change of 1.63 eV, against a bar of 0.50 and 1.60 for predicting no change"}}, "known_limit": "Against 12 measured cases on GaN and SiC, ten of this method's conduction edges were within about 0.8 eV, as often high as low. MgO's was about 3 eV too low, and that of an oxide of Al and Ti 1.5 eV too high. So a change in the barrier for electrons between insulators was no better than predicting none.", "caveats": ["By our own rule, a cell is partly crystallised if its cations' strongest Bragg peak is over half a perfect crystal's. Glassy ones have 0.15 to 0.4 of it, and some lie between.", "The hybrid's gaps of these glasses can miss those of real films by about 2 eV either way. Silica's is 9.9 eV against a measured 8.9 (Afanas'ev and Stesmans, 2000), and MgO's barriers on GaN are 2.3 eV for holes and 0.1 for electrons, against a measured 1.2 and 2.8 (Supardan and colleagues, 2019)."], "against_photoemission": "This very pair wasn't compared. In the check's Ga₂O₃ on GaN, the insulator's conduction edge over the channel's valence edge is 0.38 eV below one group's measured value, and the barrier for holes is within 0.1 eV of one group's measured value. Nitrogen moves the valence edge, and this design may miss by another amount.", "quench_ps": 13.8, "partly_crystallised": false, "strongest_bragg_peak_of_the_cations": 0.249, "barriers_ev": {"electrons": 0.158, "holes": 0.775}, "r2scan_gap_at_one_k_point_ev": 1.856, "largest_force_left_ev_angstrom": 0.038, "structure_from_learned_potential": {"lattice_angstrom": [[9.567, 5.524, 0.0], [-9.567, 5.524, 0.0], [0.0, 0.0, 46.233]], "sites_fractional": [["Ga", 0.9957, 0.4977, 0.606], ["Ga", 0.1626, 0.8267, 0.6079], ["Ga", 0.9998, 0.0002, 0.6057], ["Ga", 0.1629, 0.3319, 0.6077], ["Ga", 0.3298, 0.6619, 0.6062], ["Ga", 0.3298, 0.1648, 0.6095], ["Ga", 0.4951, 0.4956, 0.6073], ["Ga", 0.6567, 0.8293, 0.6049], ["Ga", 0.4938, 0.9993, 0.6062], ["Ga", 0.6645, 0.3312, 0.6083], ["Ga", 0.8307, 0.6673, 0.6049], ["Ga", 0.8313, 0.1661, 0.6065], ["N", 0.1635, 0.6612, 0.5926], ["N", 0.3281, 0.9993, 0.5934], ["N", 0.1661, 0.1673, 0.5933], ["N", 0.3296, 0.4961, 0.5927], ["N", 0.4925, 0.8323, 0.5924], ["N", 0.4976, 0.329, 0.5939], ["N", 0.6607, 0.6634, 0.5926], ["N", 0.8291, 0.9971, 0.5932], ["N", 0.6629, 0.1652, 0.5933], ["N", 0.8285, 0.4978, 0.5931], ["N", 0.999, 0.8331, 0.5925], ["N", 0.9979, 0.3321, 0.5926], ["Ga", 0.1665, 0.6663, 0.5507], ["Ga", 0.3323, 0.0003, 0.5513], ["Ga", 0.1676, 0.1674, 0.5511], ["Ga", 0.3328, 0.4992, 0.5508], ["Ga", 0.4986, 0.8333, 0.5503], ["Ga", 0.4995, 0.3322, 0.5515], ["Ga", 0.6654, 0.6657, 0.5505], ["Ga", 0.8331, 1.0, 0.5507], ["Ga", 0.6662, 0.1668, 0.551], ["Ga", 0.8324, 0.4991, 0.5507], ["Ga", 0.0007, 0.8336, 0.5506], ["Ga", 0.0004, 0.3334, 0.5507], ["N", 0.0, 0.5, 0.5369], ["N", 0.1667, 0.8333, 0.5369], ["N", 0.0, 0.0, 0.5369], ["N", 0.1667, 0.3333, 0.5369], ["N", 0.3333, 0.6667, 0.5369], ["N", 0.3333, 0.1667, 0.5369], ["N", 0.5, 0.5, 0.5369], ["N", 0.6667, 0.8333, 0.5369], ["N", 0.5, 0.0, 0.5369], ["N", 0.6667, 0.3333, 0.5369], ["N", 0.8333, 0.6667, 0.5369], ["N", 0.8333, 0.1667, 0.5369], ["Ga", 0.0, 0.5, 0.4945], ["Ga", 0.1667, 0.8333, 0.4945], ["Ga", 0.0, 0.0, 0.4945], ["Ga", 0.1667, 0.3333, 0.4945], ["Ga", 0.3333, 0.6667, 0.4945], ["Ga", 0.3333, 0.1667, 0.4945], ["Ga", 0.5, 0.5, 0.4945], ["Ga", 0.6667, 0.8333, 0.4945], ["Ga", 0.5, 0.0, 0.4945], ["Ga", 0.6667, 0.3333, 0.4945], ["Ga", 0.8333, 0.6667, 0.4945], ["Ga", 0.8333, 0.1667, 0.4945], ["N", 0.1667, 0.6667, 0.4807], ["N", 0.3333, 1.0, 0.4807], ["N", 0.1667, 0.1667, 0.4807], ["N", 0.3333, 0.5, 0.4807], ["N", 0.5, 0.8333, 0.4807], ["N", 0.5, 0.3333, 0.4807], ["N", 0.6667, 0.6667, 0.4807], ["N", 0.8333, 1.0, 0.4807], ["N", 0.6667, 0.1667, 0.4807], ["N", 0.8333, 0.5, 0.4807], ["N", 0.0, 0.8333, 0.4807], ["N", 1.0, 0.3333, 0.4807], ["Ga", 0.1667, 0.6667, 0.4383], ["Ga", 0.3333, 1.0, 0.4383], ["Ga", 0.1667, 0.1667, 0.4383], ["Ga", 0.3333, 0.5, 0.4383], ["Ga", 0.5, 0.8333, 0.4383], ["Ga", 0.5, 0.3333, 0.4383], ["Ga", 0.6667, 0.6667, 0.4383], ["Ga", 0.8333, 1.0, 0.4383], ["Ga", 0.6667, 0.1667, 0.4383], ["Ga", 0.8333, 0.5, 0.4383], ["Ga", 0.0, 0.8333, 0.4383], ["Ga", 1.0, 0.3333, 0.4383], ["N", 0.0, 0.5, 0.4245], ["N", 0.1667, 0.8333, 0.4245], ["N", 0.0, 0.0, 0.4245], ["N", 0.1667, 0.3333, 0.4245], ["N", 0.3333, 0.6667, 0.4245], ["N", 0.3333, 0.1667, 0.4245], ["N", 0.5, 0.5, 0.4245], ["N", 0.6667, 0.8333, 0.4245], ["N", 0.5, 0.0, 0.4245], ["N", 0.6667, 0.3333, 0.4245], ["N", 0.8333, 0.6667, 0.4245], ["N", 0.8333, 0.1667, 0.4245], ["Ga", 0.0, 0.5, 0.3822], ["Ga", 0.1667, 0.8333, 0.3822], ["Ga", 0.0, 0.0, 0.3822], ["Ga", 0.1667, 0.3333, 0.3822], ["Ga", 0.3333, 0.6667, 0.3822], ["Ga", 0.3333, 0.1667, 0.3822], ["Ga", 0.5, 0.5, 0.3822], ["Ga", 0.6667, 0.8333, 0.3822], ["Ga", 0.5, 0.0, 0.3822], ["Ga", 0.6667, 0.3333, 0.3822], ["Ga", 0.8333, 0.6667, 0.3822], ["Ga", 0.8333, 0.1667, 0.3822], ["N", 0.1667, 0.6667, 0.3683], ["N", 0.3333, 1.0, 0.3683], ["N", 0.1667, 0.1667, 0.3683], ["N", 0.3333, 0.5, 0.3683], ["N", 0.5, 0.8333, 0.3683], ["N", 0.5, 0.3333, 0.3683], ["N", 0.6667, 0.6667, 0.3683], ["N", 0.8333, 1.0, 0.3683], ["N", 0.6667, 0.1667, 0.3683], ["N", 0.8333, 0.5, 0.3683], ["N", 0.0, 0.8333, 0.3683], ["N", 1.0, 0.3333, 0.3683], ["H", 0.3333, 1.0, 0.3463], ["H", 0.1667, 0.1667, 0.3463], ["H", 0.3333, 0.5, 0.3463], ["H", 0.5, 0.8333, 0.3463], ["H", 0.6667, 0.6667, 0.3463], ["H", 0.6667, 0.1667, 0.3463], ["H", 0.8333, 0.5, 0.3463], ["H", 0.0, 0.8333, 0.3463], ["H", 1.0, 0.3333, 0.3463], ["Ga", 0.005, 0.5025, 0.0001], ["Ga", 0.1711, 0.8318, 0.9994], ["Ga", 0.0094, 0.0045, 0.0005], ["Ga", 0.1721, 0.3386, 0.0011], ["Ga", 0.3403, 0.6703, 0.9996], ["Ga", 0.337, 0.1685, 0.0027], ["Ga", 0.5043, 0.5029, 0.9979], ["Ga", 0.6738, 0.8361, 0.0011], ["Ga", 0.5067, 0.0046, 0.0003], ["Ga", 0.6735, 0.3352, 0.0008], ["Ga", 0.836, 0.67, 0.9966], ["Ga", 0.8406, 0.1711, 0.0019], ["N", 0.1717, 0.6671, 0.0137], ["N", 0.3369, 0.0003, 0.0139], ["N", 0.1723, 0.1718, 0.0149], ["N", 0.3401, 0.5044, 0.0137], ["N", 0.5058, 0.8375, 0.0137], ["N", 0.5059, 0.3366, 0.0137], ["N", 0.6699, 0.6676, 0.0135], ["N", 0.8408, 0.0033, 0.0142], ["N", 0.6721, 0.1688, 0.0146], ["N", 0.8388, 0.5038, 0.0131], ["N", 0.0054, 0.8348, 0.0128], ["N", 0.0056, 0.3382, 0.0146], ["Ga", 0.1675, 0.6667, 0.056], ["Ga", 0.3335, 0.9994, 0.0563], ["Ga", 0.1669, 0.1672, 0.0567], ["Ga", 0.335, 0.501, 0.0559], ["Ga", 0.5006, 0.8337, 0.0561], ["Ga", 0.5013, 0.3348, 0.0561], ["Ga", 0.6673, 0.6661, 0.0555], ["Ga", 0.8343, 0.0002, 0.0564], ["Ga", 0.6671, 0.1669, 0.0566], ["Ga", 0.8344, 0.5013, 0.0556], ["Ga", 0.0002, 0.8328, 0.0553], ["Ga", 0.0009, 0.3345, 0.0565], ["N", 0.0, 0.5, 0.07], ["N", 0.1667, 0.8333, 0.07], ["N", 0.0, 0.0, 0.07], ["N", 0.1667, 0.3333, 0.07], ["N", 0.3333, 0.6667, 0.07], ["N", 0.3333, 0.1667, 0.07], ["N", 0.5, 0.5, 0.07], ["N", 0.6667, 0.8333, 0.07], ["N", 0.5, 0.0, 0.07], ["N", 0.6667, 0.3333, 0.07], ["N", 0.8333, 0.6667, 0.07], ["N", 0.8333, 0.1667, 0.07], ["Ga", 0.0, 0.5, 0.1124], ["Ga", 0.1667, 0.8333, 0.1124], ["Ga", 0.0, 0.0, 0.1124], ["Ga", 0.1667, 0.3333, 0.1124], ["Ga", 0.3333, 0.6667, 0.1124], ["Ga", 0.3333, 0.1667, 0.1124], ["Ga", 0.5, 0.5, 0.1124], ["Ga", 0.6667, 0.8333, 0.1124], ["Ga", 0.5, 0.0, 0.1124], ["Ga", 0.6667, 0.3333, 0.1124], ["Ga", 0.8333, 0.6667, 0.1124], ["Ga", 0.8333, 0.1667, 0.1124], ["N", 0.1667, 0.6667, 0.1262], ["N", 0.3333, 1.0, 0.1262], ["N", 0.1667, 0.1667, 0.1262], ["N", 0.3333, 0.5, 0.1262], ["N", 0.5, 0.8333, 0.1262], ["N", 0.5, 0.3333, 0.1262], ["N", 0.6667, 0.6667, 0.1262], ["N", 0.8333, 1.0, 0.1262], ["N", 0.6667, 0.1667, 0.1262], ["N", 0.8333, 0.5, 0.1262], ["N", 0.0, 0.8333, 0.1262], ["N", 1.0, 0.3333, 0.1262], ["Ga", 0.1667, 0.6667, 0.1685], ["Ga", 0.3333, 1.0, 0.1685], ["Ga", 0.1667, 0.1667, 0.1685], ["Ga", 0.3333, 0.5, 0.1685], ["Ga", 0.5, 0.8333, 0.1685], ["Ga", 0.5, 0.3333, 0.1685], ["Ga", 0.6667, 0.6667, 0.1685], ["Ga", 0.8333, 1.0, 0.1685], ["Ga", 0.6667, 0.1667, 0.1685], ["Ga", 0.8333, 0.5, 0.1685], ["Ga", 0.0, 0.8333, 0.1685], ["Ga", 1.0, 0.3333, 0.1685], ["N", 0.0, 0.5, 0.1824], ["N", 0.1667, 0.8333, 0.1824], ["N", 0.0, 0.0, 0.1824], ["N", 0.1667, 0.3333, 0.1824], ["N", 0.3333, 0.6667, 0.1824], ["N", 0.3333, 0.1667, 0.1824], ["N", 0.5, 0.5, 0.1824], ["N", 0.6667, 0.8333, 0.1824], ["N", 0.5, 0.0, 0.1824], ["N", 0.6667, 0.3333, 0.1824], ["N", 0.8333, 0.6667, 0.1824], ["N", 0.8333, 0.1667, 0.1824], ["Ga", 0.0, 0.5, 0.2247], ["Ga", 0.1667, 0.8333, 0.2247], ["Ga", 0.0, 0.0, 0.2247], ["Ga", 0.1667, 0.3333, 0.2247], ["Ga", 0.3333, 0.6667, 0.2247], ["Ga", 0.3333, 0.1667, 0.2247], ["Ga", 0.5, 0.5, 0.2247], ["Ga", 0.6667, 0.8333, 0.2247], ["Ga", 0.5, 0.0, 0.2247], ["Ga", 0.6667, 0.3333, 0.2247], ["Ga", 0.8333, 0.6667, 0.2247], ["Ga", 0.8333, 0.1667, 0.2247], ["N", 0.1667, 0.6667, 0.2385], ["N", 0.3333, 1.0, 0.2385], ["N", 0.1667, 0.1667, 0.2385], ["N", 0.3333, 0.5, 0.2385], ["N", 0.5, 0.8333, 0.2385], ["N", 0.5, 0.3333, 0.2385], ["N", 0.6667, 0.6667, 0.2385], ["N", 0.8333, 1.0, 0.2385], ["N", 0.6667, 0.1667, 0.2385], ["N", 0.8333, 0.5, 0.2385], ["N", 0.0, 0.8333, 0.2385], ["N", 1.0, 0.3333, 0.2385], ["H", 0.3333, 1.0, 0.2606], ["H", 0.1667, 0.1667, 0.2606], ["H", 0.3333, 0.5, 0.2606], ["H", 0.5, 0.8333, 0.2606], ["H", 0.6667, 0.6667, 0.2606], ["H", 0.6667, 0.1667, 0.2606], ["H", 0.8333, 0.5, 0.2606], ["H", 0.0, 0.8333, 0.2606], ["H", 1.0, 0.3333, 0.2606], ["O", 0.8513, 0.1873, 0.9617], ["Ga", 0.7359, 0.445, 0.7653], ["O", 0.6664, 0.5018, 0.6941], ["Ga", 0.2195, 0.5498, 0.8736], ["O", 0.8824, 0.9507, 0.8362], ["Ga", 0.918, 0.2135, 0.7281], ["O", 0.4429, 0.7019, 0.7904], ["Ga", 0.3354, 0.5257, 0.8131], ["O", 0.3146, 0.3136, 0.9149], ["O", 0.1268, 0.1267, 0.8653], ["O", 0.6871, 0.0285, 0.9184], ["Ga", 0.7438, 0.0086, 0.8404], ["Ga", 0.5676, 0.6806, 0.8689], ["N", 0.1966, 0.7265, 0.7525], ["Ga", 0.3233, 0.4888, 0.6665], ["Ga", 0.2013, 0.6741, 0.9364], ["Ga", 0.6207, 0.9083, 0.7298], ["O", 0.9042, 0.3088, 0.7944], ["O", 0.333, 0.1665, 0.9616], ["Ga", 0.967, 0.122, 0.8826], ["O", 0.5868, 0.8605, 0.858], ["N", 0.5448, 0.6677, 0.9103], ["Ga", 0.9995, 0.3481, 0.6651], ["O", 0.9958, 0.0083, 0.6465], ["Ga", 0.9879, 0.7941, 0.7119], ["Ga", 0.7516, 0.155, 0.7798], ["N", 0.0015, 0.7266, 0.807], ["Ga", 0.2275, 0.3485, 0.725], ["Ga", 0.3649, 0.806, 0.7776], ["O", 0.3374, 0.9037, 0.8094], ["O", 0.3706, 0.856, 0.9136], ["O", 0.6918, 0.648, 0.8463], ["Ga", 0.3126, 0.2066, 0.7882], ["N", 0.1721, 0.8118, 0.6474], ["O", 0.35, 0.104, 0.7557], ["Sc", 0.8305, 0.5357, 0.6703], ["N", 0.8316, 0.6668, 0.9564], ["O", 0.8357, 0.1927, 0.6456], ["O", 0.7244, 0.5142, 0.911], ["O", 0.2046, 0.0309, 0.9118], ["Ga", 0.0588, 0.6748, 0.8735], ["O", 0.5023, 0.2155, 0.9131], ["Ga", 0.5729, 0.5617, 0.7183], ["O", 0.898, 0.9432, 0.9009], ["O", 0.6388, 0.8231, 0.645], ["O", 0.7158, 0.3402, 0.8584], ["O", 0.4934, 0.9975, 0.6475], ["Sc", 0.3374, 0.9956, 0.9378], ["Ga", 0.5004, 0.3211, 0.9455], ["Ga", 0.2888, 0.9797, 0.6645], ["O", 0.3705, 0.5622, 0.8534], ["O", 0.5879, 0.7249, 0.737], ["Ga", 0.0437, 0.7497, 0.7676], ["O", 0.4761, 0.2395, 0.8074], ["Ga", 0.1515, 0.1628, 0.6638], ["O", 0.9838, 0.4965, 0.6467], ["Sc", 0.4255, 0.8913, 0.8718], ["O", 0.0467, 0.6623, 0.9129], ["Ga", 0.1618, 0.8775, 0.8241], ["O", 0.8632, 0.2712, 0.6966], ["O", 0.4872, 0.3689, 0.8655], ["Ga", 0.0802, 0.3217, 0.7848], ["O", 0.6334, 0.9591, 0.6914], ["O", 0.1272, 0.1621, 0.7046], ["O", 0.6881, 0.8509, 0.9609], ["O", 0.017, 0.5093, 0.9586], ["Ga", 0.3086, 0.8566, 0.7236], ["O", 0.218, 0.3046, 0.8104], ["O", 0.7704, 0.7933, 0.7887], ["O", 0.2284, 0.2376, 0.7558], ["N", 0.8768, 0.1768, 0.8577], ["Ga", 0.0494, 0.9317, 0.889], ["O", 0.9298, 0.5425, 0.7591], ["N", 0.3887, 0.4453, 0.7023], ["O", 0.5189, 0.0207, 0.9597], ["Ga", 0.8933, 0.9529, 0.7666], ["O", 0.1601, 0.5063, 0.8035], ["Ga", 0.701, 0.1816, 0.94], ["O", 0.2223, 0.9539, 0.705], ["Sc", 0.5325, 0.8425, 0.9356], ["O", 0.6305, 0.5231, 0.7535], ["Ga", 0.3695, 0.5038, 0.928], ["O", 0.0267, 0.0374, 0.9609], ["Ga", 0.0343, 0.3655, 0.9354], ["Ga", 0.1896, 0.0697, 0.7337], ["Ga", 0.5124, 0.1304, 0.7387], ["Ga", 0.4903, 0.8353, 0.6645], ["O", 0.204, 0.8265, 0.9598], ["Ga", 0.0674, 0.1111, 0.8251], ["Ga", 0.625, 0.3652, 0.8879], ["O", 0.6763, 0.2529, 0.7583], ["Sc", 0.6714, 0.1517, 0.6734], ["Ga", 0.8594, 0.7713, 0.826], ["N", 0.154, 0.3285, 0.6498], ["O", 0.3516, 0.6553, 0.6468], ["Sc", 0.8173, 0.8441, 0.6617], ["O", 0.6667, 0.3352, 0.6498], ["N", 0.4805, 0.9419, 0.7463], ["N", 0.0234, 0.899, 0.7483], ["N", 0.316, 0.1546, 0.652], ["Ga", 0.1759, 0.1893, 0.9414], ["O", 0.0162, 0.4949, 0.8587], ["O", 0.1843, 0.0469, 0.8108], ["Ga", 0.5895, 0.6614, 0.7765], ["O", 0.4899, 0.5061, 0.8016], ["Sc", 0.5953, 0.4388, 0.8274], ["O", 0.6623, 0.315, 0.96], ["O", 0.338, 0.7876, 0.6903], ["O", 0.9803, 0.114, 0.7902], ["O", 0.0225, 0.2012, 0.9186], ["Ga", 0.0694, 0.546, 0.7302], ["Ga", 0.8833, 0.5536, 0.9354], ["N", 0.7938, 0.0486, 0.749], ["N", 0.0805, 0.3717, 0.7431], ["Sc", 0.967, 0.5054, 0.8088], ["Sc", 0.331, 0.197, 0.8821], ["O", 0.467, 0.4656, 0.6464], ["O", 0.2445, 0.7251, 0.863], ["O", 0.4181, 0.0586, 0.859], ["O", 0.3563, 0.6838, 0.9593], ["N", 0.5001, 0.487, 0.9564], ["O", 0.535, 0.1843, 0.7], ["O", 0.857, 0.3406, 0.9148], ["O", 0.761, 0.4669, 0.8049], ["O", 0.1453, 0.5041, 0.69], ["Sc", 0.8526, 0.0122, 0.9391], ["Ga", 0.8592, 0.322, 0.8731], ["Sc", 0.501, 0.3344, 0.6738], ["Ga", 0.1516, 0.6652, 0.6716], ["N", 0.0029, 0.6378, 0.7007], ["Ga", 0.4825, 0.086, 0.8208], ["O", 0.8415, 0.8116, 0.7004], ["O", 0.828, 0.6796, 0.6449], ["N", 0.0379, 0.8195, 0.8588], ["Ga", 0.6688, 0.6292, 0.9354], ["N", 0.2044, 0.5163, 0.914], ["O", 0.6407, 0.0616, 0.812], ["O", 0.171, 0.3431, 0.9611]]}, "structure_after_r2scan": {"lattice_angstrom": [[9.567, 5.524, 0.0], [-9.567, 5.524, 0.0], [0.0, 0.0, 46.233]], "sites_fractional": [["Ga", 0.9952, 0.4974, 0.6062], ["Ga", 0.1629, 0.8262, 0.6081], ["Ga", 0.9994, 0.9998, 0.6058], ["Ga", 0.1623, 0.3315, 0.6079], ["Ga", 0.3299, 0.6612, 0.6064], ["Ga", 0.3289, 0.1638, 0.6095], ["Ga", 0.4948, 0.4948, 0.6073], ["Ga", 0.6563, 0.8291, 0.6052], ["Ga", 0.494, 0.9988, 0.6064], ["Ga", 0.6639, 0.3307, 0.6084], ["Ga", 0.8304, 0.6671, 0.6052], ["Ga", 0.8307, 0.1656, 0.6067], ["N", 0.1634, 0.6606, 0.5928], ["N", 0.3282, 0.9988, 0.5935], ["N", 0.1655, 0.1669, 0.5934], ["N", 0.3294, 0.4956, 0.5928], ["N", 0.4922, 0.8317, 0.5925], ["N", 0.4972, 0.3283, 0.594], ["N", 0.6603, 0.6631, 0.5928], ["N", 0.8288, 0.9968, 0.5933], ["N", 0.6628, 0.1651, 0.5934], ["N", 0.8283, 0.4976, 0.5933], ["N", 0.9989, 0.8327, 0.5927], ["N", 0.9973, 0.3319, 0.5928], ["Ga", 0.1665, 0.6662, 0.5508], ["Ga", 0.3324, 0.0004, 0.5513], ["Ga", 0.1675, 0.1674, 0.5511], ["Ga", 0.3327, 0.4992, 0.5509], ["Ga", 0.4985, 0.8333, 0.5504], ["Ga", 0.4995, 0.3321, 0.5515], ["Ga", 0.6654, 0.6657, 0.5506], ["Ga", 0.8331, 1.0, 0.5508], ["Ga", 0.6661, 0.1668, 0.551], ["Ga", 0.8324, 0.4991, 0.5508], ["Ga", 0.0007, 0.8336, 0.5507], ["Ga", 0.0004, 0.3335, 0.5508], ["N", 0.0, 0.5, 0.5369], ["N", 0.1667, 0.8333, 0.5369], ["N", 0.0, 0.0, 0.5369], ["N", 0.1667, 0.3333, 0.5369], ["N", 0.3333, 0.6667, 0.5369], ["N", 0.3333, 0.1667, 0.5369], ["N", 0.5, 0.5, 0.5369], ["N", 0.6667, 0.8333, 0.5369], ["N", 0.5, 0.0, 0.5369], ["N", 0.6667, 0.3333, 0.5369], ["N", 0.8333, 0.6667, 0.5369], ["N", 0.8333, 0.1667, 0.5369], ["Ga", 0.0, 0.5, 0.4945], ["Ga", 0.1667, 0.8333, 0.4945], ["Ga", 0.0, 0.0, 0.4945], ["Ga", 0.1667, 0.3333, 0.4945], ["Ga", 0.3333, 0.6667, 0.4945], ["Ga", 0.3333, 0.1667, 0.4945], ["Ga", 0.5, 0.5, 0.4945], ["Ga", 0.6667, 0.8333, 0.4945], ["Ga", 0.5, 0.0, 0.4945], ["Ga", 0.6667, 0.3333, 0.4945], ["Ga", 0.8333, 0.6667, 0.4945], ["Ga", 0.8333, 0.1667, 0.4945], ["N", 0.1667, 0.6667, 0.4807], ["N", 0.3333, 1.0, 0.4807], ["N", 0.1667, 0.1667, 0.4807], ["N", 0.3333, 0.5, 0.4807], ["N", 0.5, 0.8333, 0.4807], ["N", 0.5, 0.3333, 0.4807], ["N", 0.6667, 0.6667, 0.4807], ["N", 0.8333, 1.0, 0.4807], ["N", 0.6667, 0.1667, 0.4807], ["N", 0.8333, 0.5, 0.4807], ["N", 0.0, 0.8333, 0.4807], ["N", 1.0, 0.3333, 0.4807], ["Ga", 0.1667, 0.6667, 0.4383], ["Ga", 0.3333, 1.0, 0.4383], ["Ga", 0.1667, 0.1667, 0.4383], ["Ga", 0.3333, 0.5, 0.4383], ["Ga", 0.5, 0.8333, 0.4383], ["Ga", 0.5, 0.3333, 0.4383], ["Ga", 0.6667, 0.6667, 0.4383], ["Ga", 0.8333, 1.0, 0.4383], ["Ga", 0.6667, 0.1667, 0.4383], ["Ga", 0.8333, 0.5, 0.4383], ["Ga", 0.0, 0.8333, 0.4383], ["Ga", 1.0, 0.3333, 0.4383], ["N", 0.0, 0.5, 0.4245], ["N", 0.1667, 0.8333, 0.4245], ["N", 0.0, 0.0, 0.4245], ["N", 0.1667, 0.3333, 0.4245], ["N", 0.3333, 0.6667, 0.4245], ["N", 0.3333, 0.1667, 0.4245], ["N", 0.5, 0.5, 0.4245], ["N", 0.6667, 0.8333, 0.4245], ["N", 0.5, 0.0, 0.4245], ["N", 0.6667, 0.3333, 0.4245], ["N", 0.8333, 0.6667, 0.4245], ["N", 0.8333, 0.1667, 0.4245], ["Ga", 0.0, 0.5, 0.3822], ["Ga", 0.1667, 0.8333, 0.3822], ["Ga", 0.0, 0.0, 0.3822], ["Ga", 0.1667, 0.3333, 0.3822], ["Ga", 0.3333, 0.6667, 0.3822], ["Ga", 0.3333, 0.1667, 0.3822], ["Ga", 0.5, 0.5, 0.3822], ["Ga", 0.6667, 0.8333, 0.3822], ["Ga", 0.5, 0.0, 0.3822], ["Ga", 0.6667, 0.3333, 0.3822], ["Ga", 0.8333, 0.6667, 0.3822], ["Ga", 0.8333, 0.1667, 0.3822], ["N", 0.1667, 0.6667, 0.3683], ["N", 0.3333, 1.0, 0.3683], ["N", 0.1667, 0.1667, 0.3683], ["N", 0.3333, 0.5, 0.3683], ["N", 0.5, 0.8333, 0.3683], ["N", 0.5, 0.3333, 0.3683], ["N", 0.6667, 0.6667, 0.3683], ["N", 0.8333, 1.0, 0.3683], ["N", 0.6667, 0.1667, 0.3683], ["N", 0.8333, 0.5, 0.3683], ["N", 0.0, 0.8333, 0.3683], ["N", 1.0, 0.3333, 0.3683], ["H", 0.3333, 1.0, 0.3463], ["H", 0.1667, 0.1667, 0.3463], ["H", 0.3333, 0.5, 0.3463], ["H", 0.5, 0.8333, 0.3463], ["H", 0.6667, 0.6667, 0.3463], ["H", 0.6667, 0.1667, 0.3463], ["H", 0.8333, 0.5, 0.3463], ["H", 0.0, 0.8333, 0.3463], ["H", 1.0, 0.3333, 0.3463], ["Ga", 0.0034, 0.5024, 0.9998], ["Ga", 0.1697, 0.8317, 0.9992], ["Ga", 0.0075, 0.0045, 0.0004], ["Ga", 0.1704, 0.3386, 0.001], ["Ga", 0.3386, 0.6703, 0.9994], ["Ga", 0.3349, 0.1679, 0.0026], ["Ga", 0.5022, 0.5022, 0.9979], ["Ga", 0.6716, 0.8359, 0.001], ["Ga", 0.505, 0.0045, 0.0001], ["Ga", 0.6715, 0.3346, 0.0007], ["Ga", 0.834, 0.67, 0.9966], ["Ga", 0.8391, 0.1712, 0.0017], ["N", 0.1704, 0.667, 0.0136], ["N", 0.3356, 0.0001, 0.0138], ["N", 0.1709, 0.1719, 0.0148], ["N", 0.3385, 0.5045, 0.0136], ["N", 0.5041, 0.8375, 0.0136], ["N", 0.5042, 0.3361, 0.0137], ["N", 0.6681, 0.6674, 0.0134], ["N", 0.8392, 0.0032, 0.0141], ["N", 0.6707, 0.1686, 0.0146], ["N", 0.8373, 0.5035, 0.013], ["N", 0.0042, 0.835, 0.0127], ["N", 0.0042, 0.3382, 0.0145], ["Ga", 0.1673, 0.6666, 0.0559], ["Ga", 0.3334, 0.9993, 0.0561], ["Ga", 0.1667, 0.1673, 0.0566], ["Ga", 0.3348, 0.501, 0.0558], ["Ga", 0.5004, 0.8338, 0.0559], ["Ga", 0.501, 0.3347, 0.056], ["Ga", 0.667, 0.6661, 0.0555], ["Ga", 0.8341, 0.0002, 0.0563], ["Ga", 0.6669, 0.1668, 0.0565], ["Ga", 0.8342, 0.5012, 0.0555], ["Ga", 0.0002, 0.8329, 0.0553], ["Ga", 0.0008, 0.3345, 0.0564], ["N", 0.0, 0.5, 0.07], ["N", 0.1667, 0.8333, 0.07], ["N", 0.0, 0.0, 0.07], ["N", 0.1667, 0.3333, 0.07], ["N", 0.3333, 0.6667, 0.07], ["N", 0.3333, 0.1667, 0.07], ["N", 0.5, 0.5, 0.07], ["N", 0.6667, 0.8333, 0.07], ["N", 0.5, 0.0, 0.07], ["N", 0.6667, 0.3333, 0.07], ["N", 0.8333, 0.6667, 0.07], ["N", 0.8333, 0.1667, 0.07], ["Ga", 0.0, 0.5, 0.1124], ["Ga", 0.1667, 0.8333, 0.1124], ["Ga", 0.0, 0.0, 0.1124], ["Ga", 0.1667, 0.3333, 0.1124], ["Ga", 0.3333, 0.6667, 0.1124], ["Ga", 0.3333, 0.1667, 0.1124], ["Ga", 0.5, 0.5, 0.1124], ["Ga", 0.6667, 0.8333, 0.1124], ["Ga", 0.5, 0.0, 0.1124], ["Ga", 0.6667, 0.3333, 0.1124], ["Ga", 0.8333, 0.6667, 0.1124], ["Ga", 0.8333, 0.1667, 0.1124], ["N", 0.1667, 0.6667, 0.1262], ["N", 0.3333, 1.0, 0.1262], ["N", 0.1667, 0.1667, 0.1262], ["N", 0.3333, 0.5, 0.1262], ["N", 0.5, 0.8333, 0.1262], ["N", 0.5, 0.3333, 0.1262], ["N", 0.6667, 0.6667, 0.1262], ["N", 0.8333, 1.0, 0.1262], ["N", 0.6667, 0.1667, 0.1262], ["N", 0.8333, 0.5, 0.1262], ["N", 0.0, 0.8333, 0.1262], ["N", 1.0, 0.3333, 0.1262], ["Ga", 0.1667, 0.6667, 0.1685], ["Ga", 0.3333, 1.0, 0.1685], ["Ga", 0.1667, 0.1667, 0.1685], ["Ga", 0.3333, 0.5, 0.1685], ["Ga", 0.5, 0.8333, 0.1685], ["Ga", 0.5, 0.3333, 0.1685], ["Ga", 0.6667, 0.6667, 0.1685], ["Ga", 0.8333, 1.0, 0.1685], ["Ga", 0.6667, 0.1667, 0.1685], ["Ga", 0.8333, 0.5, 0.1685], ["Ga", 0.0, 0.8333, 0.1685], ["Ga", 1.0, 0.3333, 0.1685], ["N", 0.0, 0.5, 0.1824], ["N", 0.1667, 0.8333, 0.1824], ["N", 0.0, 0.0, 0.1824], ["N", 0.1667, 0.3333, 0.1824], ["N", 0.3333, 0.6667, 0.1824], ["N", 0.3333, 0.1667, 0.1824], ["N", 0.5, 0.5, 0.1824], ["N", 0.6667, 0.8333, 0.1824], ["N", 0.5, 0.0, 0.1824], ["N", 0.6667, 0.3333, 0.1824], ["N", 0.8333, 0.6667, 0.1824], ["N", 0.8333, 0.1667, 0.1824], ["Ga", 0.0, 0.5, 0.2247], ["Ga", 0.1667, 0.8333, 0.2247], ["Ga", 0.0, 0.0, 0.2247], ["Ga", 0.1667, 0.3333, 0.2247], ["Ga", 0.3333, 0.6667, 0.2247], ["Ga", 0.3333, 0.1667, 0.2247], ["Ga", 0.5, 0.5, 0.2247], ["Ga", 0.6667, 0.8333, 0.2247], ["Ga", 0.5, 0.0, 0.2247], ["Ga", 0.6667, 0.3333, 0.2247], ["Ga", 0.8333, 0.6667, 0.2247], ["Ga", 0.8333, 0.1667, 0.2247], ["N", 0.1667, 0.6667, 0.2385], ["N", 0.3333, 1.0, 0.2385], ["N", 0.1667, 0.1667, 0.2385], ["N", 0.3333, 0.5, 0.2385], ["N", 0.5, 0.8333, 0.2385], ["N", 0.5, 0.3333, 0.2385], ["N", 0.6667, 0.6667, 0.2385], ["N", 0.8333, 1.0, 0.2385], ["N", 0.6667, 0.1667, 0.2385], ["N", 0.8333, 0.5, 0.2385], ["N", 0.0, 0.8333, 0.2385], ["N", 1.0, 0.3333, 0.2385], ["H", 0.3333, 1.0, 0.2606], ["H", 0.1667, 0.1667, 0.2606], ["H", 0.3333, 0.5, 0.2606], ["H", 0.5, 0.8333, 0.2606], ["H", 0.6667, 0.6667, 0.2606], ["H", 0.6667, 0.1667, 0.2606], ["H", 0.8333, 0.5, 0.2606], ["H", 0.0, 0.8333, 0.2606], ["H", 1.0, 0.3333, 0.2606], ["O", 0.8471, 0.1865, 0.9616], ["Ga", 0.732, 0.4414, 0.7655], ["O", 0.6646, 0.5, 0.6942], ["Ga", 0.2119, 0.5479, 0.8734], ["O", 0.8776, 0.9486, 0.8361], ["Ga", 0.9143, 0.2107, 0.7284], ["O", 0.4385, 0.6975, 0.7901], ["Ga", 0.332, 0.5231, 0.8132], ["O", 0.3109, 0.3105, 0.9148], ["O", 0.121, 0.1236, 0.8654], ["O", 0.6823, 0.0268, 0.9184], ["Ga", 0.7386, 0.005, 0.8404], ["Ga", 0.5618, 0.6776, 0.8688], ["N", 0.1934, 0.7233, 0.7527], ["Ga", 0.3243, 0.4869, 0.6664], ["Ga", 0.1977, 0.6736, 0.936], ["Ga", 0.6172, 0.9058, 0.7303], ["O", 0.9, 0.3046, 0.7942], ["O", 0.3281, 0.1641, 0.9616], ["Ga", 0.961, 0.119, 0.8826], ["O", 0.5812, 0.8574, 0.858], ["N", 0.5399, 0.6654, 0.9101], ["Ga", 0.9984, 0.3473, 0.6655], ["O", 0.995, 0.0074, 0.6466], ["Ga", 0.9896, 0.7963, 0.7119], ["Ga", 0.7464, 0.1515, 0.7798], ["N", 0.9975, 0.7224, 0.807], ["Ga", 0.2246, 0.3468, 0.725], ["Ga", 0.3611, 0.8029, 0.7779], ["O", 0.3342, 0.8999, 0.8098], ["O", 0.3662, 0.8533, 0.9132], ["O", 0.6875, 0.6455, 0.8464], ["Ga", 0.3094, 0.2046, 0.7885], ["N", 0.1727, 0.8113, 0.6476], ["O", 0.3471, 0.1016, 0.756], ["Sc", 0.8295, 0.5347, 0.6706], ["N", 0.8275, 0.6671, 0.9566], ["O", 0.8346, 0.1917, 0.6458], ["O", 0.7203, 0.5133, 0.9111], ["O", 0.2004, 0.0278, 0.9114], ["Ga", 0.0509, 0.6714, 0.8731], ["O", 0.4982, 0.2131, 0.913], ["Ga", 0.5704, 0.5593, 0.7186], ["O", 0.8935, 0.9415, 0.9012], ["O", 0.6384, 0.824, 0.6452], ["O", 0.7108, 0.3396, 0.8586], ["O", 0.4948, 0.9972, 0.6474], ["Sc", 0.3338, 0.9941, 0.9374], ["Ga", 0.4948, 0.3184, 0.9454], ["Ga", 0.2868, 0.9789, 0.665], ["O", 0.3649, 0.5615, 0.8535], ["O", 0.586, 0.7229, 0.7371], ["Ga", 0.039, 0.7452, 0.7676], ["O", 0.4723, 0.2376, 0.8078], ["Ga", 0.1504, 0.1621, 0.6639], ["O", 0.9822, 0.4955, 0.6469], ["Sc", 0.4195, 0.8887, 0.8711], ["O", 0.0426, 0.6628, 0.9126], ["Ga", 0.1576, 0.8733, 0.8241], ["O", 0.8599, 0.2689, 0.697], ["O", 0.4825, 0.3673, 0.8658], ["Ga", 0.0769, 0.3182, 0.7848], ["O", 0.6306, 0.9573, 0.6919], ["O", 0.1265, 0.1612, 0.7047], ["O", 0.6836, 0.8501, 0.9609], ["O", 0.0143, 0.5094, 0.9585], ["Ga", 0.305, 0.8533, 0.7238], ["O", 0.2146, 0.3021, 0.8107], ["O", 0.7676, 0.7904, 0.7888], ["O", 0.2295, 0.2389, 0.7559], ["N", 0.8693, 0.173, 0.858], ["Ga", 0.0443, 0.9296, 0.8887], ["O", 0.9253, 0.5388, 0.7589], ["N", 0.3866, 0.445, 0.7025], ["O", 0.5149, 0.0195, 0.9596], ["Ga", 0.8894, 0.9493, 0.7666], ["O", 0.1562, 0.5033, 0.8036], ["Ga", 0.6968, 0.1805, 0.9398], ["O", 0.2187, 0.9516, 0.7053], ["Sc", 0.5278, 0.8399, 0.9352], ["O", 0.6275, 0.5206, 0.7538], ["Ga", 0.3648, 0.5016, 0.9275], ["O", 0.0221, 0.0374, 0.9609], ["Ga", 0.0304, 0.3648, 0.9351], ["Ga", 0.1866, 0.0683, 0.7343], ["Ga", 0.5083, 0.1269, 0.7388], ["Ga", 0.4887, 0.8344, 0.6648], ["O", 0.2004, 0.8259, 0.9597], ["Ga", 0.0637, 0.1077, 0.825], ["Ga", 0.62, 0.3638, 0.8882], ["O", 0.6726, 0.2498, 0.7581], ["Sc", 0.6697, 0.1494, 0.6735], ["Ga", 0.8572, 0.7692, 0.8266], ["N", 0.1535, 0.3284, 0.65], ["O", 0.3513, 0.6539, 0.647], ["Sc", 0.8163, 0.8438, 0.6617], ["O", 0.6651, 0.3338, 0.6499], ["N", 0.4763, 0.939, 0.7467], ["N", 0.0215, 0.8972, 0.7487], ["N", 0.3143, 0.1532, 0.6521], ["Ga", 0.1708, 0.1884, 0.9412], ["O", 0.0107, 0.4912, 0.8587], ["O", 0.1819, 0.0442, 0.8113], ["Ga", 0.587, 0.6583, 0.7768], ["O", 0.4867, 0.5034, 0.8021], ["Sc", 0.5932, 0.4366, 0.8277], ["O", 0.6565, 0.3122, 0.9602], ["O", 0.3362, 0.7867, 0.6905], ["O", 0.9797, 0.111, 0.79], ["O", 0.0184, 0.2003, 0.9184], ["Ga", 0.0665, 0.543, 0.7302], ["Ga", 0.881, 0.5567, 0.9353], ["N", 0.7896, 0.0457, 0.7493], ["N", 0.0769, 0.3683, 0.7433], ["Sc", 0.9631, 0.5007, 0.8086], ["Sc", 0.3259, 0.1935, 0.8816], ["O", 0.4675, 0.4645, 0.6464], ["O", 0.2369, 0.7237, 0.863], ["O", 0.4109, 0.0564, 0.8591], ["O", 0.3532, 0.6842, 0.9592], ["N", 0.4956, 0.4848, 0.9563], ["O", 0.5303, 0.18, 0.7], ["O", 0.8521, 0.3377, 0.9147], ["O", 0.7575, 0.4624, 0.805], ["O", 0.1407, 0.5022, 0.6905], ["Sc", 0.8479, 0.0109, 0.939], ["Ga", 0.8528, 0.3186, 0.873], ["Sc", 0.5008, 0.3323, 0.6737], ["Ga", 0.149, 0.6642, 0.672], ["N", 0.0012, 0.6376, 0.7009], ["Ga", 0.4774, 0.0834, 0.8208], ["O", 0.8433, 0.814, 0.7004], ["O", 0.8269, 0.6785, 0.6451], ["N", 0.0298, 0.816, 0.8585], ["Ga", 0.6637, 0.6271, 0.9353], ["N", 0.1998, 0.5154, 0.9138], ["O", 0.636, 0.0597, 0.8123], ["O", 0.1669, 0.3419, 0.961]]}, "definitions": "The barrier for holes is the channel's valence edge less the insulator's, and that for electrons is the insulator's conduction edge less the channel's. By our own rule, the glass's valence edge passes over one filled level for every 20 anions, which in oxides usually puts it 0.2 to 0.7 eV under the highest, and with nitrogen can put it further. Its conduction edge passes over up to as many empty levels that are spread over fewer than ten atoms.", "run_times": ["r²SCAN and HSE06 on the channel's crystal (4 atoms): 11 s on 16 vCPUs (Intel Xeon).", "melt, quench and vibrations of the glass with PET-MAD, 6 runs (123 atoms): 2,432 to 2,554 s each on 4 vCPUs (AMD EPYC).", "r²SCAN relaxation of the glass in the DFT code, 6 runs (123 atoms): 121 to 533 s each on 16 vCPUs (AMD EPYC, Intel Xeon).", "levels of the glass in the DFT code, once with HSE06 and twice with dielectric-dependent PBE0, 6 runs (123 atoms): 465 to 998 s each on 16 vCPUs (AMD EPYC, Intel Xeon).", "melt and quench of the insulator on the channel with PET-MAD, 10 runs (306 atoms): 738 to 1,969 s each on 16 vCPUs (AMD EPYC, Intel Xeon).", "r²SCAN relaxation of the stack in the DFT code, 10 runs (396 atoms): 461 to 1,216 s each on 16 vCPUs (AMD EPYC, Intel Xeon)."]}